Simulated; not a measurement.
{"formula": "MgTe2O5", "space_group": "Pbcn", "property": "the electronic and static permittivities, Born charges and optical vibrations at Γ", "method": {"name": "the dielectric response, starting from the crystal as relaxed in LDA", "program": "our DFT code", "run_in": "LDA", "as_run": ["Our DFT code calculated the response to a field and the vibrations at Γ by perturbation theory in LDA, for the relaxed crystal. The k-mesh may be coarse for the vibrations. It wasn't refined further, since a small error in their forces would change the static permittivity by under 4%."], "by_quantity": ["birefringence: LDA, of the electrons alone, at long wavelengths; in size", "refractive index: LDA, of the electrons alone, at long wavelengths"], "in_general": "Perturbation theory gives the electronic permittivity and, except in most magnets, the Born charges. Where it can't take the ground state's functional, another stands in. Harmonic vibrations give the ions' part. Against measurements, r²SCAN's electronic permittivity was typically 5% off (HSE06's 2%), at worst 31% high or 66% low, and the top frequency 3%. Across 120 crystals, r²SCAN's static permittivity was typically 4% off below 20, and 21% above. Our DFT code gives the electrons' response and force constants. A repeat uses VASP. Our own scripts take slopes where runs give only forces or Berry phases, impose symmetry and sum rules, find the modes, and apply Gonze and Lee's formulas."}, "notes": ["Our DFT code calculated the response to a field and the vibrations at Γ by perturbation theory in LDA, for the relaxed crystal. The k-mesh may be coarse for the vibrations. It wasn't refined further, since a small error in their forces would change the static permittivity by under 4%."], "values": {"electronic_permittivity": 4.85, "static_permittivity": 16.8, "refractive_index": 2.203, "birefringence": 0.22, "lowest_optical_vibration_at_Γ_in_cm⁻¹": 38, "highest_vibration_at_Γ_without_the_longitudinal_shift_in_cm⁻¹": 822, "highest_vibration_at_Γ_with_the_longitudinal_shift_in_cm⁻¹": 822}, "structure": {"cell": {"a": 7.198, "b": 10.485, "c": 5.861}, "sites": [["Mg", "4c", 0, 0.0577, 0.25], ["Te", "8d", 0.1329, 0.3469, 0.0034], ["O", "4c", 0, 0.447, 0.25], ["O", "8d", 0.1486, 0.0629, 0.5485], ["O", "8d", 0.1912, 0.2069, 0.1928]], "relaxed_in": "LDA", "starting_structure": "a measured one from the Crystallography Open Database"}, "notes_on_the_results": {"notes": ["Electronic permittivity ε∞, with the ions held: 4.44 along a, 4.70 along b and 5.41 along c, with a mean of 4.85. Well below the gap and above the vibrations, the mean gives a refractive index of 2.203, and the birefringence is 0.220.", "Born charges in e, as means over directions: Mg +2.32 (principal values +1.95, +2.45 and +2.54), Te +4.31 (principal values +2.57, +4.09 and +6.27), O1 −2.83 (principal values −4.55, −2.73 and −1.21), O2 −1.78 (principal values −2.66, −1.65 and −1.04), O3 −2.27 (principal values −4.36, −1.36 and −1.09).", "Static permittivity, with the ions free and the cell held: 21.2 along a, 10.8 along b and 18.5 along c, with a mean of 16.8. Of the 12.0 that the ions add to the mean, 2.18 comes from the vibration at 61 cm⁻¹ (kinetic energy 86% Te and 12% O), 1.84 from that at 169 cm⁻¹ (52% O and 47% Te) and 1.18 from that at 108 cm⁻¹ (70% Te and 24% O). The polar vibrations' mean frequency, weighted by what each adds and taken over inverse squares, is 120 cm⁻¹.", "Optical vibrations at Γ, without the longitudinal shift, run from 38 to 822 cm⁻¹, and number 93. The lowest one's kinetic energy is 77% Te and 21% O, and the highest one's 92% O. With the field that a long polar wave brings, the polar vibrations reach 806 cm⁻¹ at most, so the highest frequency is still the 822 of one that isn't polar."]}, "run_times": {"this_calculation": ["Our DFT code, LDA DFPT Γ-point phonons, permittivity and Born charges with their ground state (32 atoms, 36 k-points, further k-points of its own for the field's response): 2.2 min on 16 vCPUs (Intel Xeon)."]}}